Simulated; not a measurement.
{"formula": "La2RuRhP2O2", "space_group": "P-4m2", "property": "Mössbauer parameters", "of": {"nucleus": "99Ru"}, "method": {"name": "r²SCAN", "program": "dft", "known_error": "In our tests its isomer shifts missed 11 measured ones by 0.06 mm/s on average, of a range of 1.9."}, "notes": ["The parameters are for atoms at rest. Velocities are for the γ ray of 89.4 keV. The coupling is eQVzz, for the excited level's tabulated quadrupole moment Q of +231 mb (Stone, IAEA, INDC(NDS)-0833, 2021).", "The isomer shift is against Ru metal, from the density at the nucleus by a straight line that is fitted to the measured shifts of 11 sites. Four of those are complex ions, which we calculated in salts of our own choice. We haven't compared this nucleus's calculated couplings with measured ones."], "structure": {"cell": {"a": 4.015, "c": 8.612}, "sites": [["La", "2g", 0, 0.5, 0.3553], ["Ru", "1a", 0, 0, 0], ["Rh", "1b", 0.5, 0.5, 0], ["P", "2g", 0, 0.5, 0.8608], ["O", "1c", 0.5, 0.5, 0.5], ["O", "1d", 0, 0, 0.5]], "relaxed_in": "r²SCAN", "starting_structure": "a calculated one from the Open Quantum Materials Database"}, "values": {"sites": {"Ru": {"isomer_shift_mm_per_s": -0.38, "quadrupole_coupling_mm_per_s": null}}}, "ground_state": {"method": "r²SCAN", "program": "dft", "energy_above_hull_meV_per_atom": 0, "magnetic_order": "none"}, "notes_on_the_results": {"notes": ["At Ru the calculation gives a quadrupole coupling eQVzz of 0.00 mm/s, from Vzz = −0.055 along c and η = 0 (a coarser mesh of k-points changes it by 0.01 mm/s), with Vzz in 10²¹ V/m². The mesh changes the quadrupole coupling by more than its size, so it isn't given as a value.", "By Löwdin's projections, Ru's d orbitals hold 7.46 electrons, and dxy + dx²−y² − (dxz + dyz)/2 − dz² is −0.30, with z along the axis of Vzz. These counts move charge from anions to cations, so they compare only between sites with like neighbours, and to about 0.03 electron. A positive imbalance makes Vzz more positive, but uneven p orbitals, which aren't counted, often outweigh it."]}, "run_times": {"this_property": ["r²SCAN single point with electric field gradients (8 atoms, 2,800 k-points): 22 s on 16 vCPUs (AMD EPYC).", "r²SCAN single point with electric field gradients (8 atoms, 1,280 k-points): 37 s on 4 vCPUs (AMD EPYC).", "r²SCAN single point (8 atoms, 576 k-points): 30 s on 4 vCPUs (AMD EPYC).", "Together these used 10 vCPU-minutes."]}}